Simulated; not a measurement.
{"formula": "Ag2CuAsO4", "space_group": "P1", "property": "point defect", "of": {"defect": "Nd on Ag's site", "site": ["Ag", "1a", 0.1661, 0.7502, 0.5344]}, "method": {"name": "r²SCAN supercell at one k-point, searched from several starting structures in PBEsol, corrected for its size, and set against HSE06's band edges, with the 4f electrons of Nd held in the core, as many as Nd³⁺ has", "program": "VASP 6.6.1, with our DFT code for the band edges and the permittivity, and pydefect 0.10.1 for the correction", "known_error": "This sort of defect wasn't checked systematically, but donors' levels deeper than 0.1 eV were 0.4 eV from measured ones on average, and anion vacancies' 0.6 eV; any level at which the 4f shell of Nd gains or loses an electron is missing, and so is any charge that needs one; formation energies were 0.5 eV off for Schottky and Frenkel pairs, nearly all in halides, and a like calculation of neutral oxygen vacancies was 0.8 eV off."}, "notes": ["Charges from +2 to 0 were calculated, in a supercell of 64 atoms whose images lie 10.1 Å apart. There, at one mean-value k-point, away from Γ, VASP relaxed eleven defect structures with PBEsol, and then, with r²SCAN, the best at each charge that the defect held. A relaxation stops, often at its first step in the second functional, once it is predicted to gain under 4 meV more in the first or 8 meV in the second, and that gain is counted. One that runs out of steps may have up to 50 meV left. The size correction (after Kumagai and Oba) uses a static permittivity of 10.7 to 12.7 by axis. Of two sites it is on the one that is lowest at a charge of +2, by 0.49 eV in PBEsol. Its other charges were started only there, and on another site its levels may differ.", "The 4f electrons of Nd are held in the core, so any band edge, level or trapping that they would bring is left out.", "Only the nearest neighbours are listed, so longer bonds may be left out.", "The remaining notes are on the crystal's structure and ground state.", "r²SCAN binds monovalent Cu in oxides too weakly against divalent Cu and the metal, by about 0.1 eV for each Cu atom in our test against measurement. So it makes Cu₂O unstable against CuO and Cu, though the real one is stable.", "r²SCAN puts Cu's and Ag's filled d levels too high, so such a compound's gap is typically 0.8 to 1.5 eV too narrow, and can close."], "caution": "Some of these results are doubtful; see the notes after them.", "structure": {"cell": {"a": 4.998, "b": 5.058, "c": 5.294, "alpha": 63.7, "beta": 64.95, "gamma": 85.22}, "sites": [["Ag", "1a", 0, 0, 0], ["Ag", "1a", 0.1661, 0.7502, 0.5344], ["Cu", "1a", 0.3814, 0.6061, 0.9755], ["As", "1a", 0.7407, 0.3126, 0.4837], ["O", "1a", 0.0924, 0.2628, 0.2618], ["O", "1a", 0.5272, 0.9908, 0.6308], ["O", "1a", 0.6147, 0.5976, 0.2576], ["O", "1a", 0.753, 0.3794, 0.7667]], "relaxed_in": "r²SCAN", "starting_structure": "a calculated one from the Alexandria database"}, "values": {"host_band_gap_eV": 1.1, "stable_charges": [2, 1], "further_charges_may_be_stable": true, "transition_levels": [{"charges": "+2/+1", "above_valence_band_eV": null, "below_conduction_band_eV": null}], "formation_energy_with_fermi_level_at_valence_band_top_eV": {"+2": 1.54, "+1": null}, "formation_energy_with_fermi_level_in_mid_gap_eV": 2.64, "growth_for_these_energies": {"favours_the_defect": "most", "chemical_potentials_from_elements_at_0_K_eV": {"Nd": -9.38, "Ag": 0.0}, "in_equilibrium_with": ["the phases into which the crystal would decompose, in its place", "elemental Ag", "solid Ag₃AsO₄ (structure by analogy)", "solid NdAsO₄ from the Materials Project"]}}, "ground_state": {"method": "r²SCAN", "program": "our DFT code", "energy_above_hull_meV_per_atom": 71, "magnetic_order": "none"}, "notes_on_the_results": {"notes": ["Aligned by the mean electrostatic potential, HSE06's valence-band top lies 0.74 eV below r²SCAN's, and its conduction-band bottom 0.04 eV above r²SCAN's, whose gap is 0.31 eV with the supercell's settings. Unless it is said below, a deep level stays put while those edges move, so its depth changes by that edge's shift.", "The level (+2/+1) isn't settled: at a charge of +1, no state was found that holds its electron, but with a calculated band mass of 1.1 free-electron masses that would be bound too tightly for a hydrogen-like model. It isn't known whether the defect can turn negative.", "At a charge of +2, it has 7 O at 2.38 to 2.84 Å and 1 Cu at 2.96 Å, where Ag had 4 O at 2.39 to 2.59 Å and 1 Cu at 2.76 Å, and lies 0.4 Å off the site.", "These energies put the crystal 71 meV per atom above its competing phases of other formulas, so it is taken as level with them, which narrows the chemical potentials' range or fixes them.", "These further numbers aren't settled. With a calculated band mass of 1.1 free-electron masses, a hydrogen-like model would bind the electron at a charge of +1 by roughly 0.45 eV, though it doesn't hold for so tight an orbit.", "Whether a charge more negative than +1 is stable isn't known, since that turns on an energy that this method can't give.", "These numbers aren't settled, and are only for information. With the Fermi level at the valence-band top, the formation energy came out at 2.38 eV or less at a charge of +1 and 3.37 eV or less at 0. A bound isn't a run's energy, but that of the next charge with a weakly bound carrier added.", "O₂ is taken as no richer than at 1000 K and 1 bar, and all else is at 0 K. No growth is in equilibrium with so unstable a crystal. Its own atoms' chemical potentials are on average 0.07 eV higher than those that are used, and one element's may be many times that, which would shift the formation energies, but not the levels."]}, "run_times": {"this_property": ["Our DFT code, r²SCAN single point (8 atoms, 100 k-points): 7 s on 4 vCPUs (Intel Xeon 6975P-C).", "Our DFT code, HSE06 single point with band energies (8 atoms, 150 k-points, bands at 2 k-points): 2.1 min on 16 vCPUs (AMD EPYC).", "Our DFT code, r²SCAN single point with band energies (8 atoms, 180 k-points, bands at 4 k-points): 24 s on 4 vCPUs (Intel Xeon 6975P-C).", "Our DFT code, r²SCAN DFPT Γ-point phonons, permittivity and Born charges with their ground state (8 atoms, 216 k-points, further k-points of its own for the field's response): 1.9 min on 16 vCPUs (AMD EPYC).", "pydefect, finite-size charge corrections, 7 runs: 2 to 3 s each on 4 vCPUs, summing to 18 s.", "Its runs, timed or not, include those on the perfect crystal, and any on an element, but not those behind its hull of competing phases."]}}